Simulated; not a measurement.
{"formula": "Bi2Fe4O9", "space_group": "Pbam", "property": "relaxed structure and ground state", "method": {"name": "PBEsol", "program": "VASP 6.6.1", "in_general": "The crystal is relaxed with density functional theory in VASP, a plane-wave PAW code, using PBEsol, a GGA functional, with spin. DFT starts from a learned potential's guess (PET-MAD or PET-OMat) where that lies near the starting structure, and from the starting structure too where the guess goes far. A few collinear magnetic orders are tried wherever a moment survives, and the relaxation keeps the starting symmetry unless such an order lowers it. All this is at 0 K, for perfectly ordered crystals, without zero-point energy, spin–orbit coupling, a Hubbard U or long-range dispersion forces. VASP gives the energies, forces and stresses, and our own optimiser moves the atoms and the cell, with the stress corrected for the finite cutoff.", "caveats": ["Spin–orbit coupling, which is left out, may narrow or close this gap. In our tests on 266 insulators with bismuth, pooled over methods from PBE and r²SCAN to hybrids and G₀W₀, it took 0.45 eV off the gap in the median, and up to 1.7."]}, "structure": {"cell": {"a": 7.911, "b": 8.434, "c": 5.928}, "sites": [["Bi", "4g", 0.1753, 0.3263, 0], ["Fe", "4e", 0, 0, 0.2612], ["Fe", "4h", 0.1505, 0.6638, 0.5], ["O", "2d", 0, 0.5, 0.5], ["O", "4g", 0.1541, 0.0678, 0], ["O", "4h", 0.1367, 0.0926, 0.5], ["O", "8i", 0.1259, 0.7963, 0.2457]], "relaxed_in": "PBEsol", "starting_structure": "a measured one from the Crystallography Open Database", "before_relaxation": {"space_group": "Pbam", "cell": {"a": 7.905, "b": 8.428, "c": 6.005}, "sites": [["Bi", "4g", 0.1761, 0.3285, 0], ["Fe", "4e", 0, 0, 0.257], ["Fe", "4h", 0.149, 0.666, 0.5], ["O", "2d", 0, 0.5, 0.5], ["O", "4g", 0.143, 0.085, 0], ["O", "4h", 0.137, 0.082, 0.5], ["O", "8i", 0.127, 0.802, 0.243]]}}, "values": {"volume_Å3_per_atom": 13.18, "density_g_per_cm3": 6.59, "formation_energy_eV_per_atom": -1.254, "band_gap_eV": 0.51, "least_direct_gap_eV": 0.51, "magnetic_order": "antiferromagnetic", "net_spin_moment_μB_per_formula_unit": 0.0, "largest_atomic_spin_moment_μB": 3.38}, "measured": ["Measured at an unlisted temperature: a = 7.905 Å, b = 8.428 Å and c = 6.005 Å (Niizeki and Wachi, Zeitschrift für Kristallographie 127, 173, 1968; COD 9008148). The relaxed volume is 1.1% smaller. In the measured cell, the relaxed fractional coordinates put every atom within 0.17 Å of its measured place."], "notes_on_the_results": {"notes": ["Relaxed Bi₂Fe₄O₉: space group Pbam, 30 atoms in the primitive cell, 13.18 Å³ per atom, 6.59 g/cm³", "Neighbours: Bi has 6 O (4 at 2.16 to 2.44 and 2 at 2.98 Å) [4 more O at 3.57 to 3.59 Å]. Fe1 has 6 O (2 at 1.95, 2 at 1.99 and 2 at 2.05 Å) [FeO₆ octahedron, angles 82 to 96°]. Fe2 has 4 O (1 at 1.79, 1 at 1.82 and 2 at 1.89 Å) [FeO₄ tetrahedron, angles 106 to 112°]. O1 has 2 Fe at 1.82 Å (180° apart). O2 has 2 Fe at 2.05 Å and 2 Bi at 2.19 and 2.44 Å. O3 has 3 Fe (1 at 1.79 and 2 at 1.95 Å). O4 has 2 Fe at 1.89 and 1.99 Å and 2 Bi at 2.16 and 2.98 Å. The shortest Fe–Fe distance is 2.83 Å and Bi–Fe 3.34 Å.", "DFT ends in this structure both from the starting structure and from a learned potential's guess.", "Formation energy: −1.254 eV per atom, from rhombohedral Bi (space group R-3m), hcp Fe (space group P6_3/mmc, antiferromagnetic in PBEsol, unlike the real metal; PBEsol puts this form 36 meV per atom lower than bcc Fe) and O₂ molecules.", "Magnetism: antiferromagnetic, with no net moment. Spins are parallel out to 2.83 Å, and opposed in all of the Fe1–Fe1 pairs at 3.10 Å and in all of the Fe1–Fe2 pairs at 3.39 Å. The spins form alternating (001) layers, 1.4 to 3.1 Å apart. The pairs that O bridges at over 140° are Fe–O–Fe at 3.65 Å (180°), all parallel. The moments within atomic spheres, whose radii are about 0.4 of each atom's shortest bond and so grow with it, are Fe1 ±3.38, Fe2 ±3.15, O1 ±0.32, O4 ±0.04 μB.", "This is the lowest state found from 44 collinear starts. On one structure close to the final one, rougher runs with fewer k-points give the states these energies in meV per Fe, by the share of pairs that are opposed: this order (none of Fe1–Fe1 at 2.83 Å, all at 3.09 Å, all of Fe1–Fe2 at 3.40 Å and none of Fe2–Fe2 at 3.65 Å), −339; none of Fe1–Fe1 at 2.83 Å, none at 3.09 Å, all of Fe1–Fe2 at 3.40 Å and none of Fe2–Fe2 at 3.65 Å, −323; all of Fe1–Fe1 at 2.83 Å, all at 3.09 Å, half of Fe1–Fe2 at 3.40 Å and all of Fe2–Fe2 at 3.65 Å, −267; parallel (1.3 to 3.2 μB on Fe), 0. With each relaxed and with the full k-points, this state lies 176 meV per Fe below parallel spins. The list leaves out further states, from −188 up. In the list, the state at 0 is a metal.", "Band gap (PBEsol): 0.51 eV, direct. That is in the zone of the magnetic cell, which is twice as large as the crystal's primitive cell and folds its bands. Spin–orbit coupling, which is left out, may narrow or close this gap. In our tests on 266 insulators with bismuth, pooled over methods from PBE and r²SCAN to hybrids and G₀W₀, it took 0.45 eV off the gap in the median, and up to 1.7."]}, "run_times": {"this_calculation": ["The learned potential PET-OMat, first guess at the structure, which DFT may not use (30 atoms): 10 s on 4 vCPUs (AMD EPYC).", "VASP, PBEsol single point, 52 runs: from 2.8 min (30 atoms, 3×3×3 k-mesh, spin-polarised, light settings) to 41 min (30 atoms, 48 k-points, spin-polarised, light settings) on 32 vCPUs, summing to 13 h.", "The learned potential PET-OMat, finite-difference Hessian to precondition DFT's relaxation, 10 runs: from 10 s (30 atoms) to 17 s (60 atoms) on 4 vCPUs, summing to 2.1 min.", "VASP, PBEsol relaxation, 10 runs (spin-polarised): from 22 min (30 atoms, 24 k-points, 9 steps) to 2.6 h (60 atoms, 36 k-points, 7 steps) on 32 vCPUs, summing to 13 h.", "VASP, PBEsol single point with band energies (60 atoms, 24 k-points, bands at 92 k-points, spin-polarised): 6.8 h on 32 vCPUs (AMD EPYC).", "Together these used 1045 vCPU-hours."]}}